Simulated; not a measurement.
{"formula": "Cd3(SeO3)2(SeO4)", "space_group": "P2_1", "property": "orbital make-up of the electronic states", "method": {"name": "r²SCAN, with Löwdin's projections of the states", "program": "our DFT code", "known_error": "In our tests on 61 crystals, our DFT code and VASP agreed within 0.05 eV on a centre and 1 point on a share nine times in ten, but another choice of orbitals often changes a share by 10 to 60% of itself, and typically moves a centre by 0.1 eV, or by 0.3 for an early metal's d and 0.7 for a metal's p."}, "notes": ["Our DFT code projects the states on free atoms' orbitals, made orthogonal by Löwdin's method, and our own script averages over energy, so counts and shares are approximate.", "A shell's centre is the mean energy of the middle 80% of its filled states, over all its element's atoms, and its marks are the means around their 10% and 90% points. Its count includes its share of the bonds, so a formally empty shell has one too.", "What a shell has below the lowest energy that is counted, as in the 2s bands of N, O and F, is left out, so its count can be short.", "In our tests against measurement (in arXiv:1505.05245 and arXiv:2007.11150), r²SCAN put the d states of Zn and Cd 1.6 to 3.2 eV too high.", "Energies are from the valence-band top, and states are counted down to −12 eV, or −17 for Cd 4d. A shell may have gaps between its marks, so its centre is a mean and needn't be a level. Weight in a distant band can pull a mark far out, and the centre too.", "The shares of the highest filled and the lowest empty state are means over any states that are degenerate with them. Those within 0.3 eV can differ, since a flatter band nearby can outweigh that state.", "These states are calculated without spin–orbit coupling, which would split Se 4p.", "The remaining notes are on the crystal's structure and ground state.", "The gap in r²SCAN is typically 20 to 30% too narrow, by our tests."], "caution": "Some of these results are doubtful; see the notes after them.", "values": {"filled_shells": {"Cd 4d": {"electrons_per_atom": 9.9, "centre_eV": -6.07, "lower_mark_eV": -6.9, "upper_mark_eV": -4.2}, "Se 4p": {"electrons_per_atom": 1.8, "centre_eV": -4.74, "lower_mark_eV": -6.8, "upper_mark_eV": -1.4}, "O 2p": {"electrons_per_atom": 5.0, "centre_eV": -2.42, "lower_mark_eV": -6.4, "upper_mark_eV": -0.4}}, "shares_within_0.3_eV_of_the_valence_band_top_percent": {"O 2p": 80, "Se 4p": 7, "Cd 4d": 3, "the rest": 9}, "shares_within_0.3_eV_of_the_conduction_band_bottom_percent": {"O 2p": 24, "Se 4p": 9, "the rest": 67}, "shares_of_the_highest_filled_state_percent": {"O 2p": 91, "Cd 4d": 7, "the rest": 1}, "shares_of_the_lowest_empty_state_percent": {"O 2p": 20, "Se 4p": 7, "the rest": 73}}, "structure": {"cell": {"a": 8.356, "b": 5.381, "c": 10.809, "beta": 108.68}, "sites": [["Cd", "2a", 0.006, 0, 0.3739], ["Cd", "2a", 0.0297, 0.0134, 0.8859], ["Cd", "2a", 0.3631, 0.978, 0.6989], ["Se", "2a", 0.2515, 0.4746, 0.4544], ["Se", "2a", 0.2716, 0.5366, 0.9288], ["Se", "2a", 0.3463, 0.9924, 0.2174], ["O", "2a", 0.0874, 0.3858, 0.3218], ["O", "2a", 0.117, 0.6407, 0.9884], ["O", "2a", 0.1595, 0.7063, 0.5209], ["O", "2a", 0.1596, 0.3269, 0.8123], ["O", "2a", 0.2128, 0.8503, 0.2771], ["O", "2a", 0.2201, 0.2369, 0.5498], ["O", "2a", 0.2503, 0.1548, 0.0868], ["O", "2a", 0.2588, 0.7914, 0.8327], ["O", "2a", 0.4627, 0.1841, 0.3321], ["O", "2a", 0.4713, 0.7843, 0.1829]], "relaxed_in": "r²SCAN", "starting_structure": "a measured one from the Crystallography Open Database"}, "ground_state": {"method": "r²SCAN", "program": "our DFT code", "energy_above_hull_meV_per_atom": 0, "magnetic_order": "none"}, "notes_on_the_results": {"notes": ["The rest of the states lies in shells that aren't named, such as most elements' outer s, or in no orbital, as between the atoms. At the conduction-band bottom it is so large that the named shells are a poor description. Most metals' empty p shells aren't projected on, so their neighbours' counts and shares take in part of that weight."]}, "run_times": {"this_property": ["Our DFT code, r²SCAN single point with density of states (32 atoms, 60 k-points, 462-point k-mesh for the density of states): 2.5 min on 16 vCPUs (AMD EPYC)."]}}